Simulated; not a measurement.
{"formula": "BaZnSn2Se6", "space_group": "C2/c", "property": "Bader charges", "method": {"name": "r²SCAN+rVV10, with Bader's analysis of the density", "program": "our DFT code", "known_error": "In our tests on over 100 crystals, our DFT code's and VASP's mean charges of an element differed by 0.01 e in the median, and by about 0.3 e at most, in perchlorates, where our DFT code's match a calculation with all the electrons."}, "notes": ["Sites are numbered by element in the order of the structure's list, and are given only where an element's atoms differ by 0.05 e or more.", "A Bader charge is not an oxidation state: in a salt it's usually smaller, and in an alloy it also counts how the atoms share the space.", "Our own script averages the atoms' charges, and gives any maximum of the density on a bond between two like atoms of a non-metal or metalloid to those atoms.", "The values leave out spin–orbit coupling."], "caution": "The crystal's structure or ground state is in some doubt; see the notes after the results.", "values": {"mean_charges_e": {"Ba": 1.5, "Zn": 0.83, "Sn": 1.27, "Se": -0.81}, "charges_of_unlike_sites_e": {"Se1": -0.73, "Se2": -0.84, "Se3": -0.86}, "mean_basin_volumes_Å3": {"Ba": 28.5, "Zn": 15.1, "Sn": 21.0, "Se": 35.0}}, "structure": {"cell": {"a": 14.266, "b": 12.374, "c": 7.294, "beta": 113.38}, "sites": [["Ba", "4e", 0, 0.1948, 0.25], ["Zn", "4e", 0, 0.656, 0.25], ["Sn", "8f", 0.2224, 0.0997, 0.8212], ["Se", "8f", 0.091, 0.4207, 0.0932], ["Se", "8f", 0.1209, 0.0307, 0.0191], ["Se", "8f", 0.1518, 0.2827, 0.6861]], "relaxed_in": "r²SCAN+rVV10", "starting_structure": "a calculated one from the Alexandria database"}, "ground_state": {"method": "r²SCAN+rVV10", "program": "our DFT code", "energy_above_hull_meV_per_atom": 82, "magnetic_order": "none"}, "notes_on_the_results": {"notes": ["The remaining notes are on the crystal's structure and ground state.", "At its size, the gap in r²SCAN+rVV10 is typically 20 to 40% too narrow, by our tests, and can be under half the real one."]}, "run_times": {"this_property": ["Our DFT code, r²SCAN+rVV10 single point with Bader charges (20 atoms, 75 k-points): 39 s on 16 vCPUs (Intel Xeon)."]}}